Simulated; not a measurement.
{"formula": "Cr2MoF8", "space_group": "C2/m", "property": "plasma frequency and Fermi velocity", "method": {"name": "r²SCAN+U (U = 1 eV on Cr and 2.7 eV on Mo)", "program": "The DFT code and BoltzTraP2 26.3.1", "known_error": "In our tests on 28 metals, its plasma frequencies missed the measured ones by 13% in the median and were mostly too high, most of all in the magnets Fe and FeSn, at 1.7 and 2.6 times the measured."}, "notes": ["BoltzTraP2 interpolated the bands from 1161 irreducible k-points. The sums over the Fermi surface are at 300 K, without spin–orbit coupling. The plasma frequency is Drude's, unscreened. All electrons are taken to have one mean free path λ, which isn't calculated. Correlations that make electrons heavier are left out.", "These figures depend on the U, and this method can leave a real Mott insulator metallic.", "These are the figures of the magnetic order that is given, and can change much with that order.", "The remaining notes are on the crystal's structure and ground state.", "r²SCAN+U can choose the wrong magnetic order, or give one to a crystal that really has none."], "caution": "Some of these results are doubtful; see the notes after them.", "structure": {"cell": {"a": 9.455, "b": 6.866, "c": 4.289, "beta": 91.69}, "sites": [["Cr", "4i", 0.3804, 0, 0.7473], ["Mo", "2a", 0, 0, 0], ["F", "4i", 0.1783, 0, 0.7389], ["F", "4i", 0.4091, 0, 0.2487], ["F", "8j", 0.1079, 0.2192, 0.2389]], "relaxed_in": "r²SCAN+U (U = 1 eV on Cr and 2.7 eV on Mo)", "starting_structure": "a calculated one from the Alexandria database"}, "values": {"plasma_frequency_eV": 1.77, "rms_fermi_velocity_1e5_m_per_s": 4.02, "resistivity_times_mean_free_path_1e-16_ohm_m2": 62.7, "lowest_plasma_frequency_eV": 0.08, "highest_plasma_frequency_eV": 3.07, "resistivity_times_mean_free_path_along_best_axis_1e-16_ohm_m2": 21.0, "resistivity_times_mean_free_path_along_worst_axis_1e-16_ohm_m2": null, "spin_polarisation_of_current_percent": 100}, "ground_state": {"method": "r²SCAN+U", "program": "dft", "energy_above_hull_meV_per_atom": 96, "magnetic_order": "ferrimagnetic"}, "notes_on_the_results": {"notes": ["The plasma frequency is 3.07 eV along c, 0.11 normal to the bc plane and 0.08 along b, with a root mean square of 1.77.", "The resistivity times λ is 21.0 × 10⁻¹⁶ Ω m² along c, 15000 normal to the bc plane and 32000 along b, with a harmonic mean of 62.7. A product of over 999 isn't given as a value, since it is only rough, and the k-mesh's noise can make it far too low.", "The mean plasma frequency is 1.77 eV for the majority spin and 0.00 eV for the minority spin, which add in squares. In these sums the two spins have 0.09 and 0.00 states per eV and atom. With one relaxation time, the current's spin polarisation is 100%, in favour of the majority spin.", "A plasma frequency under 0.2 eV may be mostly the k-mesh's noise.", "Its free electrons move almost only along one direction. Such a metal often opens a gap by a Peierls distortion, which needs a larger cell or less symmetry than the relaxation allows.", "The remaining notes are on the crystal's structure and ground state.", "The lowest calculated mixture of competing phases rests on the fitted energy of Mo, with which that metal's compounds are usually off by 0.1 eV for each of its atoms, and seldom by over 0.3. Alloys and other metal-rich compounds of Mo are left out in r²SCAN+U, and one of them might lower the mixture.", "The ground state's Fermi level lies about 0.8 eV above a gap of about 1.2 eV, with 1 electron between them for every 11 atoms, and about 0.6 eV below a gap of about 0.7 eV, with 1 hole between them for every 11 atoms.", "The crystal comes out as a metal with its U, which suits insulators: a U favours moments, and an order of charges or orbitals that would open a gap can be missed."]}, "run_times": {"this_property": ["r²SCAN+U single point with band energies, 5 runs (11 atoms, 672 k-points, spin-polarised): from 22 s (bands at 165 k-points) to 64 s (bands at 1,161 k-points) on 16 vCPUs (AMD EPYC), summing to 3.1 min.", "BoltzTraP2, band interpolation and Boltzmann transport, 3 runs (11 atoms, 2 bands): from 3 s (165 irreducible k-points) to 6 s (1,161 irreducible k-points) on 4 vCPUs, summing to 13 s.", "Together these used 50 vCPU-minutes."]}}